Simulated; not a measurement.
{"formula": "Ba3Ca5", "space_group": "Cmmm", "property": "Bader charges", "method": {"name": "r²SCAN, with Bader's analysis of the density", "program": "our DFT code", "known_error": "In our tests on over 100 crystals, our DFT code's and VASP's mean charges of an element differed by 0.01 e in the median, and by about 0.3 e at most, in perchlorates, where our DFT code's match a calculation with all the electrons."}, "notes": ["Sites are numbered by element in the order of the structure's list, and are given only where an element's atoms differ by 0.05 e or more.", "A Bader charge is not an oxidation state: in a salt it's usually smaller, and in an alloy it also counts how the atoms share the space.", "Our own script averages the atoms' charges, and gives any maximum of the density on a bond between two like atoms of a non-metal or metalloid to those atoms.", "Electrons between the atoms, as in an electride, count as an atom's unless the density has a maximum there."], "caution": "The crystal's structure or ground state is in some doubt; see the notes after the results.", "structure": {"cell": {"a": 12.015, "b": 12.231, "c": 5.573}, "sites": [["Ba", "2a", 0, 0, 0], ["Ba", "4j", 0, 0.2565, 0.5], ["Ca", "2b", 0.5, 0, 0], ["Ca", "4e", 0.25, 0.25, 0], ["Ca", "4h", 0.2603, 0, 0.5]], "relaxed_in": "r²SCAN", "starting_structure": "a calculated one from the Alexandria database"}, "values": {"mean_charges_e": {"Ba": 0.56, "Ca": -0.33}, "charges_of_unlike_sites_e": {"Ba1": 0.47, "Ba2": 0.6, "Ca1": -0.01, "Ca2": -0.4, "Ca3": -0.43}, "mean_basin_volumes_Å3": {"Ba": 45.5, "Ca": 54.6}}, "ground_state": {"method": "r²SCAN", "program": "our DFT code", "energy_above_hull_meV_per_atom": 41, "magnetic_order": "none"}, "notes_on_the_results": {"notes": ["The remaining notes are on the crystal's structure and ground state.", "Another structure of this formula, one from Alexandria in space group P4mm, lies 29 meV per atom below the crystal."]}, "run_times": {"this_property": ["Our DFT code, r²SCAN single point with Bader charges (8 atoms, 216 k-points): 25 s on 4 vCPUs (AMD EPYC)."]}}